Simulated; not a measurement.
{"series": "Wet etching of Ge(OH)₃–OGe(OH)₃, with 1 further water molecule", "what_changes": "the etchant", "about": "These values are gathered from the members' own records, and the series may have further members that aren't given here. A pair of members is compared in the methods that have both. The methods disagree on it if two put it in opposite orders, each by more than any stated margin, and it's otherwise too close to tell if one is within that margin. Signs are counted likewise. A percentage is null where the mean size is within the margin. Agreement between methods doesn't show that they're right.", "quantities": [{"quantity": "the free-energy barrier at 25 °C, in kJ/mol, as the largest rise from the separate reactants, their complex or an intermediate", "methods_and_checks": ["Each cluster is a free molecule, whose name gives the bond that breaks after a dash, or as atoms 1 and 2 of its SMILES, and one step's rate isn't a film's etch rate. The functionals' values are def2-TZVPD single points by PySCF 2.15.1, in SMD water unless another continuum is named, on B3LYP-D4's structures, which a learned potential proposed, and with B3LYP-D4's vibrations. Any CCSD(T) is Psi4 1.11's DLPNO, with MP2's correction to the basis limit and ωB97M-V's solvation. The separate reactants are the cluster alone, and the etchant with its waters, each at 1 mol/L but for water, which is pure. Every method's barrier is along the path whose top is the lowest found by ωB97M-V, though it may start from a minimum beside that path, and every method's highest free energy is on that same path, which needn't be the lowest by the other methods. These calculations missed their check against measurements. ωB97M-V's barriers are 13 kJ/mol (17%) off on average for molecules in water, and order 49 of 53 clearly different pairs rightly, but its differences are about as far off as the measured ones are large. Against films' etch rates it's 27 kJ/mol (30%) off for Si, Ge and their compounds, and 44 (54%) too low for metals' oxides. It orders only 24 of 35 clear pairs of films rightly, and wrongly makes nitride faster than silica in dilute HF, and Ge slower than Si in H₂O₂.", {"for": ["OH⁻", "H₃O⁺ (hydrolysis)", "F⁻", "HF₂⁻"], "about": "The continuum alone hydrates a small ion too weakly, so with few waters the separate reactants lie too high, by tens of kJ/mol where there are none, and the levels above them are too low. The barrier can still be much higher, with so little water to carry a proton or hydrate the group that leaves."}, {"for": ["OH⁻", "H₃O⁺ (hydrolysis)"], "about": "Water's own path also runs in such a bath, so a barrier above water's doesn't mean that this etchant slows the step."}], "members": [{"member": "water", "note": "Associative.", "ωB97M-V": 71.4, "PBE0-D3(BJ)": 68.4, "r²SCAN-D4": 54.6, "LC-ωPBE-D3(BJ)": 73.5, "ωB97M-V in C-PCM": 69.8}, {"member": "OH⁻", "note": "Associative.", "ωB97M-V": 37.1, "PBE0-D3(BJ)": 33.0, "r²SCAN-D4": 34.5, "LC-ωPBE-D3(BJ)": 36.0, "ωB97M-V in C-PCM": 39.5}, {"member": "H₃O⁺ (hydrolysis)", "note": "Associative.", "ωB97M-V": 50.5, "PBE0-D3(BJ)": 51.5, "r²SCAN-D4": 49.7, "LC-ωPBE-D3(BJ)": 55.0, "ωB97M-V in C-PCM": 49.1}, {"member": "HF", "note": "Associative.", "ωB97M-V": 35.3, "PBE0-D3(BJ)": 37.5, "r²SCAN-D4": 24.7, "LC-ωPBE-D3(BJ)": 40.2, "ωB97M-V in C-PCM": 38.1}, {"member": "F⁻", "note": "Associative.", "ωB97M-V": 61.1, "PBE0-D3(BJ)": 54.2, "r²SCAN-D4": 56.0, "LC-ωPBE-D3(BJ)": 60.5, "ωB97M-V in C-PCM": 62.6}, {"member": "HF₂⁻", "note": "Associative.", "ωB97M-V": 21.8, "PBE0-D3(BJ)": 27.5, "r²SCAN-D4": 21.3, "LC-ωPBE-D3(BJ)": 27.6, "ωB97M-V in C-PCM": 21.2}, {"member": "H₃PO₄", "note": "Associative.", "ωB97M-V": 40.2, "PBE0-D3(BJ)": 46.3, "r²SCAN-D4": 36.7, "LC-ωPBE-D3(BJ)": 40.9, "ωB97M-V in C-PCM": 34.3}], "agreement": {"margin": 4.0, "all methods": {"on_each_member's_sign": {"agree": 7, "disagree": 0}, "on_each_pair's_order": {"agree": 15, "disagree": 2, "too_close_to_tell": 4}}, "PBE0-D3(BJ) against ωB97M-V": {"on_each_member's_sign": {"agree": 7, "disagree": 0}, "on_each_pair's_order": {"agree": 18, "disagree": 0, "too_close_to_tell": 3}, "mean_difference": 0.143, "mean_absolute_difference_as_percent_of_the_mean_size": 9.1, "mean_absolute_difference_in_changes_between_members_as_percent_of_their_mean_size": 29.8}, "r²SCAN-D4 against ωB97M-V": {"on_each_member's_sign": {"agree": 7, "disagree": 0}, "on_each_pair's_order": {"agree": 17, "disagree": 0, "too_close_to_tell": 4}, "mean_difference": -5.7, "mean_absolute_difference_as_percent_of_the_mean_size": 12.6, "mean_absolute_difference_in_changes_between_members_as_percent_of_their_mean_size": 33.2}, "LC-ωPBE-D3(BJ) against ωB97M-V": {"on_each_member's_sign": {"agree": 7, "disagree": 0}, "on_each_pair's_order": {"agree": 18, "disagree": 0, "too_close_to_tell": 3}, "mean_difference": 2.33, "mean_absolute_difference_as_percent_of_the_mean_size": 6.2, "mean_absolute_difference_in_changes_between_members_as_percent_of_their_mean_size": 16.6}, "ωB97M-V in C-PCM against ωB97M-V": {"on_each_member's_sign": {"agree": 7, "disagree": 0}, "on_each_pair's_order": {"agree": 18, "disagree": 0, "too_close_to_tell": 3}, "mean_difference": -0.4, "mean_absolute_difference_as_percent_of_the_mean_size": 5.1, "mean_absolute_difference_in_changes_between_members_as_percent_of_their_mean_size": 17.3}}}, {"quantity": "the path's highest free energy above the separate reactants at 25 °C, in kJ/mol", "methods_and_checks": ["Each cluster is a free molecule, whose name gives the bond that breaks after a dash, or as atoms 1 and 2 of its SMILES, and one step's rate isn't a film's etch rate. The functionals' values are def2-TZVPD single points by PySCF 2.15.1, in SMD water unless another continuum is named, on B3LYP-D4's structures, which a learned potential proposed, and with B3LYP-D4's vibrations. Any CCSD(T) is Psi4 1.11's DLPNO, with MP2's correction to the basis limit and ωB97M-V's solvation. The separate reactants are the cluster alone, and the etchant with its waters, each at 1 mol/L but for water, which is pure. Every method's barrier is along the path whose top is the lowest found by ωB97M-V, though it may start from a minimum beside that path, and every method's highest free energy is on that same path, which needn't be the lowest by the other methods. These calculations missed their check against measurements. ωB97M-V's barriers are 13 kJ/mol (17%) off on average for molecules in water, and order 49 of 53 clearly different pairs rightly, but its differences are about as far off as the measured ones are large. Against films' etch rates it's 27 kJ/mol (30%) off for Si, Ge and their compounds, and 44 (54%) too low for metals' oxides. It orders only 24 of 35 clear pairs of films rightly, and wrongly makes nitride faster than silica in dilute HF, and Ge slower than Si in H₂O₂.", {"for": ["OH⁻", "H₃O⁺ (hydrolysis)", "F⁻", "HF₂⁻"], "about": "The continuum alone hydrates a small ion too weakly, so with few waters the separate reactants lie too high, by tens of kJ/mol where there are none, and the levels above them are too low. The barrier can still be much higher, with so little water to carry a proton or hydrate the group that leaves."}, {"for": ["OH⁻", "H₃O⁺ (hydrolysis)"], "about": "Water's own path also runs in such a bath, so a barrier above water's doesn't mean that this etchant slows the step."}], "members": [{"member": "water", "ωB97M-V": 71.4, "PBE0-D3(BJ)": 68.4, "r²SCAN-D4": 54.6, "LC-ωPBE-D3(BJ)": 73.5, "ωB97M-V in C-PCM": 69.8}, {"member": "OH⁻", "ωB97M-V": -22.6, "PBE0-D3(BJ)": -21.7, "r²SCAN-D4": -31.0, "LC-ωPBE-D3(BJ)": -15.7, "ωB97M-V in C-PCM": -47.2}, {"member": "H₃O⁺ (hydrolysis)", "ωB97M-V": 50.5, "PBE0-D3(BJ)": 51.5, "r²SCAN-D4": 49.7, "LC-ωPBE-D3(BJ)": 55.0, "ωB97M-V in C-PCM": 49.1}, {"member": "HF", "ωB97M-V": 35.3, "PBE0-D3(BJ)": 37.5, "r²SCAN-D4": 24.7, "LC-ωPBE-D3(BJ)": 40.2, "ωB97M-V in C-PCM": 38.1}, {"member": "F⁻", "ωB97M-V": 15.1, "PBE0-D3(BJ)": 13.1, "r²SCAN-D4": 1.3, "LC-ωPBE-D3(BJ)": 25.0, "ωB97M-V in C-PCM": 3.7}, {"member": "HF₂⁻", "ωB97M-V": 18.0, "PBE0-D3(BJ)": 19.3, "r²SCAN-D4": 7.5, "LC-ωPBE-D3(BJ)": 27.6, "ωB97M-V in C-PCM": 10.8}, {"member": "H₃PO₄", "ωB97M-V": 32.6, "PBE0-D3(BJ)": 30.4, "r²SCAN-D4": 19.8, "LC-ωPBE-D3(BJ)": 32.7, "ωB97M-V in C-PCM": 27.3}], "agreement": {"margin": 4.0, "all methods": {"on_each_member's_sign": {"agree": 6, "disagree": 0, "too_close_to_tell": 1}, "on_each_pair's_order": {"agree": 19, "disagree": 0, "too_close_to_tell": 2}}, "PBE0-D3(BJ) against ωB97M-V": {"on_each_member's_sign": {"agree": 7, "disagree": 0}, "on_each_pair's_order": {"agree": 19, "disagree": 0, "too_close_to_tell": 2}, "mean_difference": -0.257, "mean_absolute_difference_as_percent_of_the_mean_size": 5.1, "mean_absolute_difference_in_changes_between_members_as_percent_of_their_mean_size": 6.9}, "r²SCAN-D4 against ωB97M-V": {"on_each_member's_sign": {"agree": 6, "disagree": 0, "too_close_to_tell": 1}, "on_each_pair's_order": {"agree": 19, "disagree": 0, "too_close_to_tell": 2}, "mean_difference": -10.5, "mean_absolute_difference_as_percent_of_the_mean_size": 30.0, "mean_absolute_difference_in_changes_between_members_as_percent_of_their_mean_size": 16.5}, "LC-ωPBE-D3(BJ) against ωB97M-V": {"on_each_member's_sign": {"agree": 7, "disagree": 0}, "on_each_pair's_order": {"agree": 19, "disagree": 0, "too_close_to_tell": 2}, "mean_difference": 5.43, "mean_absolute_difference_as_percent_of_the_mean_size": 15.5, "mean_absolute_difference_in_changes_between_members_as_percent_of_their_mean_size": 12.6}, "ωB97M-V in C-PCM against ωB97M-V": {"on_each_member's_sign": {"agree": 6, "disagree": 0, "too_close_to_tell": 1}, "on_each_pair's_order": {"agree": 19, "disagree": 0, "too_close_to_tell": 2}, "mean_difference": -6.96, "mean_absolute_difference_as_percent_of_the_mean_size": 22.1, "mean_absolute_difference_in_changes_between_members_as_percent_of_their_mean_size": 29.1}}}, {"quantity": "the free energy of the whole reaction with the neutral reagent, between separate molecules with no explicit water at 25 °C, in kJ/mol", "methods_and_checks": ["Each cluster is a free molecule, whose name gives the bond that breaks after a dash, or as atoms 1 and 2 of its SMILES, and one step's rate isn't a film's etch rate. The functionals' values are def2-TZVPD single points by PySCF 2.15.1, in SMD water unless another continuum is named, on B3LYP-D4's structures, which a learned potential proposed, and with B3LYP-D4's vibrations. Any CCSD(T) is Psi4 1.11's DLPNO, with MP2's correction to the basis limit and ωB97M-V's solvation. The separate reactants are the cluster alone, and the etchant with its waters, each at 1 mol/L but for water, which is pure.", "Against eight measured equilibria, ωB97M-V's net reactions are 28 kJ/mol (109%) too favourable for the four in which HF replaces a borate's OH, and 6 (47%) off on average for the rest.", {"for": ["HF"], "about": "Against the NBS tables (Wagman et al., J. Phys. Chem. Ref. Data 11, Suppl. 2, 1982), ωB97M-V in SMD hydrates a lone HF 14 kJ/mol (43%) too weakly, and a water 4 kJ/mol (16%) too strongly, which by itself makes the side with HF too high."}], "members": [{"member": "water", "ωB97M-V": -7.4, "PBE0-D3(BJ)": -7.2, "r²SCAN-D4": -7.9, "LC-ωPBE-D3(BJ)": -6.9, "CCSD(T)": -6.5, "ωB97M-V in C-PCM": -3.5}, {"member": "HF", "ωB97M-V": -29.3, "PBE0-D3(BJ)": -27.7, "r²SCAN-D4": -31.4, "LC-ωPBE-D3(BJ)": -28.6, "CCSD(T)": -25.0, "ωB97M-V in C-PCM": -22.6}, {"member": "H₃PO₄", "ωB97M-V": -1.2, "PBE0-D3(BJ)": -1.5, "r²SCAN-D4": -0.5, "LC-ωPBE-D3(BJ)": -1.7, "CCSD(T)": -0.3, "ωB97M-V in C-PCM": 4.0}], "agreement": {"margin": 4.0, "all methods": {"on_each_member's_sign": {"agree": 1, "disagree": 0, "too_close_to_tell": 2}, "on_each_pair's_order": {"agree": 3, "disagree": 0}}, "PBE0-D3(BJ) against ωB97M-V": {"on_each_member's_sign": {"agree": 2, "disagree": 0, "too_close_to_tell": 1}, "on_each_pair's_order": {"agree": 3, "disagree": 0}, "mean_difference": 0.5, "mean_absolute_difference_as_percent_of_the_mean_size": 5.5, "mean_absolute_difference_in_changes_between_members_as_percent_of_their_mean_size": 6.8}, "r²SCAN-D4 against ωB97M-V": {"on_each_member's_sign": {"agree": 2, "disagree": 0, "too_close_to_tell": 1}, "on_each_pair's_order": {"agree": 3, "disagree": 0}, "mean_difference": -0.633, "mean_absolute_difference_as_percent_of_the_mean_size": 8.7, "mean_absolute_difference_in_changes_between_members_as_percent_of_their_mean_size": 10.0}, "LC-ωPBE-D3(BJ) against ωB97M-V": {"on_each_member's_sign": {"agree": 2, "disagree": 0, "too_close_to_tell": 1}, "on_each_pair's_order": {"agree": 3, "disagree": 0}, "mean_difference": 0.233, "mean_absolute_difference_as_percent_of_the_mean_size": 4.5, "mean_absolute_difference_in_changes_between_members_as_percent_of_their_mean_size": 4.3}, "CCSD(T) against ωB97M-V": {"on_each_member's_sign": {"agree": 2, "disagree": 0, "too_close_to_tell": 1}, "on_each_pair's_order": {"agree": 3, "disagree": 0}, "mean_difference": 2.03, "mean_absolute_difference_as_percent_of_the_mean_size": 16.1, "mean_absolute_difference_in_changes_between_members_as_percent_of_their_mean_size": 12.1}, "ωB97M-V in C-PCM against ωB97M-V": {"on_each_member's_sign": {"agree": 1, "disagree": 0, "too_close_to_tell": 2}, "on_each_pair's_order": {"agree": 3, "disagree": 0}, "mean_difference": 5.27, "mean_absolute_difference_as_percent_of_the_mean_size": 41.7, "mean_absolute_difference_in_changes_between_members_as_percent_of_their_mean_size": 10.0}}}]}